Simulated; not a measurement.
{"title": "CH₃* + H* → CH₄(g), at two bonded surface atoms (B–CH₃ and N–H) on GaN(10-10)", "sort": "recombinative desorption", "process": "epitaxy on GaN from the vapour, or its doping, pretreatment or contamination", "equation": "CH₃* + H* → CH₄(g)", "surface": "GaN(10-10): the unreconstructed m-plane. It is clean but for the reacting site. The site is two bonded surface atoms (B and N), of which the first bears CH₃ and the second H. In the equation, * marks a group on the surface.", "series": [{"series": "recombinative desorption, as the site's atoms change (reaction: CH₃* + H* → CH₄(g); crystal: GaN; face: (10-10); cover of the other sites: none; site: two bonded surface atoms)", "what_changes": "the site's atoms", "here": "at two bonded surface atoms (B–CH₃ and N–H)"}, {"series": "recombinative desorption, as the reaction changes (crystal: GaN; face: (10-10); cover of the other sites: none; site: two bonded surface atoms; site's atoms: B and N)", "what_changes": "the reaction", "here": "CH₃* + H* → CH₄(g), at two bonded surface atoms (B–CH₃ and N–H)"}], "method": {"slab": "The slab has 6 atomic layers, and was built at the bulk's r²SCAN+rVV10 lattice constants. Its lowest two layers are held, as is the underside's ending of H. The top's reconstruction and cover were chosen, and weren't tested against others. For this record DFT relaxed all but the 48 held atoms of the slab's 117 (Ga₄₇BCH₂₀N₄₈), in a periodic cell of 12.71 by 10.35 Å at 90° (1.32 nm²) that is 25 Å high.", "dft": "Plane-wave PAW DFT in our DFT code, with a cutoff of 510 eV (around which the plane waves fade out), a 2×2 mesh of k-points shifted from Γ by 0.5 and 0.5 of a step, Gaussian smearing of 0.02 eV and a dipole correction. Each gas is one molecule in a box, at the same cutoff. Structures were converged on r²SCAN+rVV10's own forces, to 0.03 eV/Å unless a doubt says otherwise, by our optimiser, in which a learned potential only chooses the next point. Each energy is then a single point with a search for lower electronic states, magnetic ones included. The values in HSE06-D3(BJ), rev-vdW-DF2, RPBE and ωB97M-V are such single points on r²SCAN+rVV10's structures, and not those methods' own minima or saddles. RPBE has no dispersion term, so can put a state that dispersion binds, as it does a large adsorbed molecule, far too high.", "search": "Paths were searched with the potential PET-MAD (PET-MAD-S 1.6, learned from r²SCAN without spin), with D3(BJ) added. From 1 choice of reacting atoms it relaxed 95 poses with the bonds half made, tried to climb from 1 of them to saddles, and drove the bonds from 10 other starts, and found 11 paths, repeats included. 2 of the lowest paths were then tried in DFT. The record gives one that runs downhill from the gas if there is one, and otherwise the lowest, preferring those without side reactions. Each saddle has a negative curvature in DFT, and was followed down on both sides. A lower path, or another reaction altogether, may exist.", "zero_point_terms": "They are harmonic, from the vibrations of 11 atoms at and around the reacting bonds, with all the others held. Each is for r²SCAN+rVV10's own states, and needn't suit a method whose value is between others.", "warnings": "The optimiser's points go through the program's interface for dynamics, which can warn of a trajectory's energy whenever the search jumps to an unrelated structure. A real change of electronic state at a given structure shows against its single point, and is then listed as a doubt."}, "known_errors": ["This sort of step missed our check against measurements. Against 6 measured barriers to the desorption of H₂ from Si, Ge and diamond, and of HCl and HBr from Ge, with zero-point terms added and the lowest of our mechanisms for each, r²SCAN+rVV10 was off by 0.33 eV on average (15% of their mean size), and too high in 4. On the same structures the error was 0.34 eV (15%) in HSE06-D3(BJ), 0.43 eV (19%) in rev-vdW-DF2, 0.49 eV (21%) in RPBE. Of 8 differences over 0.3 eV between those cases, r²SCAN+rVV10 had the right sign in 8, and was off by 0.63 eV (39%) on average. Most of the references rest on desorption peaks with an assumed prefactor, and are uncertain by about 15%. The largest misses, on diamond, are each for one mechanism. ", "In 94 random steps of this kind, a second search with two to four times the tries found a path more than 0.1 eV lower, or one with no barrier, in 6, where barriers averaged 1.0 eV. Six slower ones hadn't ended, and neither search can find a mechanism that wasn't among its routes.", "On our structures, mostly of non-metals, VASP's single points repeated 133 of r²SCAN+rVV10's barriers to 0.008 eV on average (1% of their mean size), and 159 reaction energies to 0.012 eV (1%). A finer k-mesh moved such values by under 0.01 eV on average (under 1%), and by 0.17 eV at most.", "Energies are electronic ones, extrapolated to no smearing, with no zero-point, thermal or entropy terms and no spin–orbit coupling. They hold for this slab and coverage, and the slab's size wasn't varied for this case."], "reacting_bonds": {"site_and_mechanism": "the two groups join and leave", "bonds_to_form": ["C114–H113"], "bonds_to_break": ["B2–C114", "N6–H113"]}, "outcome": "One saddle was found on the path.", "values": [{"quantity": "barrier", "definition": "The energy of the saddle less that of the surface before the step.", "eV": {"r²SCAN+rVV10": 2.14, "HSE06-D3(BJ)": 2.19, "rev-vdW-DF2": 2.08, "RPBE": 2.06, "ωB97M-V": 2.31}, "agreement": "The slab's 4 methods with dispersion span 0.23 eV, or 11% of r²SCAN+rVV10's value.", "zero_point_term_to_add_eV": {"r²SCAN+rVV10": -0.16}}, {"quantity": "reverse barrier", "definition": "The energy of the saddle less that of the path's end.", "eV": {"r²SCAN+rVV10": 1.89, "HSE06-D3(BJ)": 1.85, "rev-vdW-DF2": 1.84, "RPBE": 2.05, "ωB97M-V": 2.06}, "agreement": "The slab's 4 methods with dispersion span 0.22 eV, or 12% of r²SCAN+rVV10's value.", "zero_point_term_to_add_eV": {"r²SCAN+rVV10": -0.09}}, {"quantity": "reaction energy", "definition": "The energy of the products apart less that of the surface before the step. It's negative where the step releases energy. The surface after is the lowest of 2 relaxed forms.", "eV": {"r²SCAN+rVV10": 0.53, "HSE06-D3(BJ)": 0.62, "rev-vdW-DF2": 0.43, "RPBE": -0.13, "ωB97M-V": 0.55}, "agreement": "The slab's 4 methods with dispersion agree on the sign, and span 0.19 eV, or 36% of r²SCAN+rVV10's value. RPBE, without dispersion, has the opposite sign to r²SCAN+rVV10.", "zero_point_term_to_add_eV": {"r²SCAN+rVV10": -0.11}}, {"quantity": "reaction energy before anything leaves", "definition": "The energy of the path's end less that of the surface before the step.", "eV": {"r²SCAN+rVV10": 0.25, "HSE06-D3(BJ)": 0.34, "rev-vdW-DF2": 0.24, "RPBE": 0.01, "ωB97M-V": 0.25}, "agreement": "The slab's 4 methods with dispersion agree on the sign, and span 0.10 eV, or 40% of r²SCAN+rVV10's value.", "zero_point_term_to_add_eV": {"r²SCAN+rVV10": -0.07}}, {"quantity": "desorption energy of what leaves", "definition": "The energy of the products apart less that of the path's end. It includes the surface's relaxation afterwards, and no barrier to it was searched for.", "eV": {"r²SCAN+rVV10": 0.28, "HSE06-D3(BJ)": 0.28, "rev-vdW-DF2": 0.2, "RPBE": -0.14, "ωB97M-V": 0.3}, "agreement": "The slab's 4 methods with dispersion agree on the sign, and span 0.10 eV, or 36% of r²SCAN+rVV10's value. RPBE, without dispersion, has the opposite sign to r²SCAN+rVV10.", "zero_point_term_to_add_eV": {"r²SCAN+rVV10": -0.04}}], "rate_constants": {"about": "log₁₀ of rates in s⁻¹ over one saddle at one site, by harmonic transition-state theory. Each takes its method's energies, and r²SCAN+rVV10's quantum vibrations of the atoms that the zero-point terms cover, with those under 50 cm⁻¹ raised to that. The spread is that of the methods with dispersion. It isn't the whole error, since tunnelling, other paths, anharmonic motion and the other atoms' entropy are left out. None is given where a barrier is too low for the theory, or from a molecule that the method binds by under 3kT. They haven't been checked against measurements, and aren't rates of growth or etching.", "tables": [{"of": "From the surface before the step over the saddle.", "rates": [{"celsius": 700, "log10_per_second": {"r²SCAN+rVV10": 3.1, "HSE06-D3(BJ)": 2.9, "rev-vdW-DF2": 3.5, "RPBE": 3.6, "ωB97M-V": 2.3}, "spread_in_decades": 1.2}, {"celsius": 900, "log10_per_second": {"r²SCAN+rVV10": 4.9, "HSE06-D3(BJ)": 4.7, "rev-vdW-DF2": 5.2, "RPBE": 5.3, "ωB97M-V": 4.2}, "spread_in_decades": 1.0}, {"celsius": 1100, "log10_per_second": {"r²SCAN+rVV10": 6.2, "HSE06-D3(BJ)": 6.0, "rev-vdW-DF2": 6.5, "RPBE": 6.5, "ωB97M-V": 5.6}, "spread_in_decades": 0.9}]}, {"of": "Backwards from the path's end over the saddle. The molecule can desorb instead, so this doesn't rank gases by how readily they react.", "rates": [{"celsius": 700, "log10_per_second": {"r²SCAN+rVV10": null, "HSE06-D3(BJ)": null, "rev-vdW-DF2": null, "RPBE": null, "ωB97M-V": 0.9}}]}]}, "states": {"about": "All of these are r²SCAN+rVV10's, unless a key names another method. An atom's number is its place in the cell, and a bonded neighbour is any atom within about 1.3 times the sum of the covalent radii, which at a saddle can be a mere contact. Energies count from the surface before the step, with any arriving gas far away. An imaginary wavenumber is from DFT's curvature along a direction that the optimiser's model gave, so its size is a lower limit. Stiff vibrations are the harmonic ones above 1300 cm⁻¹, of the atoms around the reacting bonds alone. A slab's gap and edges are those of the whole thin slab at its k-points, surface states and underside included, so they aren't the material's own. Those points omit Γ, so they can overstate even the slab's gap, and serve only to compare states. Where a molecule has no bound empty level, its LUMO is a state of its box. The dipole is the whole cell's, and is positive where its positive end is on top.", "in_order": [{"state": "the surface before the step", "is": "a minimum", "energy_eV": 0.0, "lengths_Å": {"C114–H113": 2.36, "B2–C114": 1.61, "N6–H113": 1.02}, "stiff_vibrations_per_cm": [1324, 1466, 1481, 2964, 3016, 3092, 3442], "bonded_neighbours_Å": {"B2": "C114 1.61, N6 1.65, N23 1.66, N22 1.66", "N6": "H113 1.02, B2 1.65, Ga26 1.96, Ga27 1.96", "H113": "N6 1.02", "C114": "H115 1.09, H117 1.10, H116 1.10, B2 1.61"}, "bader_charges_e": {"B2": 2.15, "N6": -1.58, "H113": 0.36, "C114": -0.63}, "gap_eV": {"r²SCAN+rVV10": 2.62, "HSE06-D3(BJ)": 3.45}, "band_edges_from_the_vacuum_eV": {"r²SCAN+rVV10": {"highest_filled": -5.8, "lowest_empty": -3.18}, "HSE06-D3(BJ)": {"highest_filled": -6.22, "lowest_empty": -2.77}}, "dipole_e_Å": 0.21}, {"state": "the path's start", "is": "a minimum", "energy_eV": 0.0, "lengths_Å": {"C114–H113": 2.36, "B2–C114": 1.61, "N6–H113": 1.02}}, {"state": "the saddle", "is": "a saddle", "energy_eV": 2.14, "lengths_Å": {"C114–H113": 1.33, "B2–C114": 1.92, "N6–H113": 1.4}, "angles_deg": {"B2–C114–H113": 48, "N6–H113–C114": 154}, "imaginary_wavenumber_per_cm": 1379, "stiff_vibrations_per_cm": [1449, 1504, 1861, 2984, 3070, 3089], "bonded_neighbours_Å": {"B2": "H113 1.44, N6 1.55, N23 1.60, N22 1.60, C114 1.92", "N6": "B2 1.55, Ga27 1.90, Ga26 1.90", "H113": "C114 1.33, B2 1.44", "C114": "H115 1.09, H116 1.09, H117 1.09, H113 1.33, B2 1.92"}, "bader_charges_e": {"B2": 2.2, "N6": -1.83, "H113": 0.32, "C114": -0.49}, "gap_eV": {"r²SCAN+rVV10": 2.41, "HSE06-D3(BJ)": 3.24}, "dipole_e_Å": 0.28}, {"state": "the path's end", "is": "a minimum", "energy_eV": 0.25, "lengths_Å": {"C114–H113": 1.09, "B2–C114": 3.86, "N6–H113": 3.46}, "stiff_vibrations_per_cm": [1328, 1351, 1548, 1559, 2969, 3073, 3122, 3149], "bonded_neighbours_Å": {"B2": "N6 1.41, N23 1.56, N22 1.57", "N6": "B2 1.41, Ga26 1.91, Ga27 1.91", "H113": "C114 1.09", "C114": "H115 1.09, H117 1.09, H113 1.09, H116 1.10"}, "bader_charges_e": {"B2": 2.22, "N6": -1.91, "H113": 0.01, "C114": -0.04}, "gap_eV": {"r²SCAN+rVV10": 2.64, "HSE06-D3(BJ)": 3.47}, "dipole_e_Å": 0.3}, {"state": "the surface after the step", "is": "a minimum", "bonded_neighbours_Å": {"B2": "N6 1.41, N23 1.57, N22 1.57", "N6": "B2 1.41, Ga26 1.90, Ga27 1.90"}, "bader_charges_e": {"B2": 2.22, "N6": -1.91}, "gap_eV": {"r²SCAN+rVV10": 2.62, "HSE06-D3(BJ)": 3.45}, "band_edges_from_the_vacuum_eV": {"r²SCAN+rVV10": {"highest_filled": -5.94, "lowest_empty": -3.32}, "HSE06-D3(BJ)": {"highest_filled": -6.34, "lowest_empty": -2.9}}, "dipole_e_Å": 0.13}, {"state": "the leaving gas", "is": "a molecule of CH₄", "lengths_Å": {"C114–H113": 1.09}, "bonded_neighbours_Å": {"H113": "C114 1.09", "C114": "H117 1.09, H116 1.09, H115 1.09, H113 1.09"}, "bader_charges_e": {"H113": -0.01, "C114": 0.02}, "homo_lumo_gap_eV": {"r²SCAN+rVV10": 9.74, "HSE06-D3(BJ)": 10.18}}]}, "structures": {"about": "Positions in Å of the reacting groups and the atoms that hold them, with the vacuum along +z. The slab is periodic in its plane, so two bonded atoms may be printed a cell apart. The minima and saddles are r²SCAN+rVV10's.", "the path's start": "B2 4.77 2.57 13.75; N6 4.77 4.22 13.71; N22 3.40 1.99 13.02; N23 6.13 1.99 13.02; Ga26 3.16 5.07 12.99; Ga27 6.37 5.07 12.99; H113 4.77 4.46 14.71; C114 4.77 2.17 15.31; H115 4.77 1.09 15.48; H116 5.64 2.59 15.82; H117 3.89 2.59 15.82", "the saddle": "B2 4.77 2.62 13.56; N6 4.77 4.18 13.63; N22 3.41 1.98 13.02; N23 6.12 1.98 13.02; Ga26 3.19 5.06 13.03; Ga27 6.34 5.06 13.03; H113 4.77 3.38 14.78; C114 4.77 2.23 15.45; H115 4.76 1.16 15.23; H116 5.66 2.45 16.03; H117 3.87 2.45 16.04", "the path's end": "B2 4.77 2.72 13.33; N6 4.77 4.11 13.58; N22 3.42 1.98 13.02; N23 6.11 1.98 13.02; Ga26 3.20 5.05 13.05; Ga27 6.34 5.05 13.04; H113 6.85 2.84 16.04; C114 7.08 1.80 16.27; H115 6.22 1.16 16.08; H116 7.93 1.40 15.70; H117 7.37 1.74 17.32"}, "run_times": ["relaxations with the learned potential PET-MAD and D3(BJ) (117 atoms): 35 s on 8 vCPUs (Intel Xeon).", "search for the step's paths with the learned potential PET-MAD and D3(BJ) (117 atoms): 434 s on 16 vCPUs (AMD EPYC).", "r²SCAN+rVV10 relaxation in our DFT code, with the learned potential PET-MAD choosing the steps, 3 runs (112 to 117 atoms): 60 to 306 s each on 16 vCPUs (AMD EPYC, Intel Xeon).", "r²SCAN+rVV10 single point in our DFT code, with a search for lower electronic states, 7 runs (112 to 117 atoms): 158 to 389 s each on 16 vCPUs (AMD EPYC, AMD EPYC 9755, Intel Xeon, Intel Xeon 6975P-C).", "r²SCAN+rVV10 search for saddles and their ends in our DFT code, with the learned potential PET-MAD choosing the steps (117 atoms): 2,012 s on 16 vCPUs (Intel Xeon).", "r²SCAN+rVV10 relaxation of a molecule in our DFT code, with the learned potential PET-MAD choosing the steps (5 atoms): 43 s on 8 vCPUs (Intel Xeon).", "r²SCAN+rVV10 single point of a molecule in our DFT code, with a search for lower electronic states (5 atoms): 20 s on 8 vCPUs (AMD EPYC 9755).", "rev-vdW-DF2 single point of a molecule in our DFT code, with a search for lower electronic states (5 atoms): 21 s on 8 vCPUs (Intel Xeon).", "RPBE single point of a molecule in our DFT code, with a search for lower electronic states (5 atoms): 26 s on 8 vCPUs (Intel Xeon).", "HSE06-D3(BJ) single point of a molecule in our DFT code, with a search for lower electronic states (5 atoms): 23 s on 8 vCPUs (Intel Xeon).", "ωB97M-V single point of a molecule in our DFT code, with a search for lower electronic states (5 atoms): 49 s on 8 vCPUs (AMD EPYC 9755).", "rev-vdW-DF2 single point in our DFT code, with a search for lower electronic states (117 atoms): 364 s on 16 vCPUs (Intel Xeon).", "RPBE single point in our DFT code, with a search for lower electronic states (117 atoms): 124 s on 16 vCPUs (Intel Xeon).", "HSE06-D3(BJ) single point in our DFT code, with a search for lower electronic states (117 atoms): 25 s on one H100.", "ωB97M-V single point in our DFT code, with a search for lower electronic states (117 atoms): 64 s on one H100.", "rev-vdW-DF2 single points on 3 structures in our DFT code, with a search for lower electronic states (117 atoms): 358 s on 16 vCPUs (Intel Xeon).", "RPBE single points on 3 structures in our DFT code, with a search for lower electronic states (117 atoms): 287 s on 16 vCPUs (Intel Xeon).", "HSE06-D3(BJ) single points on 3 structures in our DFT code, with a search for lower electronic states (117 atoms): 111 s on one H100.", "ωB97M-V single points on 3 structures in our DFT code, with a search for lower electronic states (117 atoms): 8,768 s on 16 vCPUs (AMD EPYC).", "r²SCAN+rVV10 force constants by finite differences in our DFT code, 4 runs (112 to 117 atoms): 555 to 2,020 s each on 16 vCPUs (AMD EPYC, AMD EPYC 9755, Intel Xeon).", "r²SCAN+rVV10 force constants by finite differences in our DFT code (5 atoms): 173 s on 8 vCPUs (Intel Xeon)."]}